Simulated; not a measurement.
{"formula": "Ba2Cu2Zn3", "space_group": "C2/m", "property": "orbital make-up of the electronic states", "method": {"name": "r²SCAN, with Löwdin's projections of the states", "program": "our DFT code", "known_error": "In our tests on 61 crystals, our DFT code and VASP agreed within 0.05 eV on a centre and 1 point on a share nine times in ten, but another choice of orbitals often changes a share by 10 to 60% of itself, and typically moves a centre by 0.1 eV, or by 0.3 for an early metal's d and 0.7 for a metal's p."}, "notes": ["Our DFT code projects the states on free atoms' orbitals, made orthogonal by Löwdin's method, and our own script averages over energy, so counts and shares are approximate.", "A shell's centre is the mean energy of the middle 80% of its filled states, over all its element's atoms, and its marks are the means around their 10% and 90% points. Its count includes its share of the bonds, so a formally empty shell has one too.", "In our tests against measurement (in arXiv:1505.05245 and arXiv:2007.11150), r²SCAN put the d states of Zn and Cd 1.6 to 3.2 eV too high.", "Energies are from the Fermi level, and states are counted down to −12 eV, or −17 for Ba 5p and Zn 3d. A shell may have gaps between its marks, so its centre is a mean and needn't be a level. Weight in a distant band can pull a mark far out, and the centre too.", "Densities of states are of both spins, and are converged to about 5%, except beside narrow peaks and in dips. Those at the Fermi level are averaged over about 0.1 eV, so beside a steep edge they take in its tail.", "The empty d shell of Ba is projected on for the shares, and not for the counts.", "The d shell of Ba is wide enough to take in part of the neighbours' states, so its weight at the Fermi level can be too high.", "These states are calculated without spin–orbit coupling, which would split Ba 5p."], "caution": "Some of these results are doubtful; see the notes after them.", "values": {"filled_shells": {"Ba 5p": {"electrons_per_atom": 6.0, "centre_eV": -14.15, "lower_mark_eV": -14.8, "upper_mark_eV": -13.7}, "Cu 3d": {"electrons_per_atom": 9.8, "centre_eV": -3.1, "lower_mark_eV": -3.7, "upper_mark_eV": -2.6}, "Zn 3d": {"electrons_per_atom": 10.0, "centre_eV": -7.36, "lower_mark_eV": -7.7, "upper_mark_eV": -7.0}}, "states_at_the_fermi_level_per_eV_per_atom": 0.58, "mean_states_per_eV_per_atom_in_ranges_from_the_fermi_level": {"−1.5 to 0 eV": 0.44, "−0.3 to 0 eV": 0.59, "0 to 0.3 eV": 0.54, "0 to 1.5 eV": 0.63}, "shares_at_the_fermi_level_percent": {"Ba 5d": 52, "Cu 3d": 4, "Zn 3d": 1, "the rest": 43}, "states_at_the_fermi_level_per_eV_per_atom_of_its_element": {"Ba 5d": 1.06, "Cu 3d": 0.088, "Zn 3d": 0.007}}, "structure": {"cell": {"a": 11.865, "b": 4.095, "c": 7.837, "beta": 123.26}, "sites": [["Ba", "4i", 0.368, 0, 0.2436], ["Cu", "4i", 0.38, 0, 0.8024], ["Zn", "2a", 0, 0, 0], ["Zn", "4i", 0.1648, 0, 0.4238]], "relaxed_in": "r²SCAN", "starting_structure": "a calculated one from the Alexandria database"}, "ground_state": {"method": "r²SCAN", "program": "our DFT code", "energy_above_hull_meV_per_atom": 47, "magnetic_order": "none"}, "notes_on_the_results": {"notes": ["Within 1.5 eV of the Fermi level the density of states, per eV and atom and averaged over about 0.1 eV, is highest (0.76) at +0.90 eV. Within 1.5 eV of the Fermi level it is lowest (0.34) at −0.90 eV.", "The rest of the states lies in shells that aren't named, such as most elements' outer s, or in no orbital, as between the atoms. At the Fermi level it is so large that the named shells are a poor description. Most metals' empty p shells aren't projected on, so their neighbours' counts and shares take in part of that weight."]}, "run_times": {"this_property": ["Our DFT code, r²SCAN single point with density of states, 2 runs (7 atoms, 10×10×10 k-mesh, 18×18×18 k-mesh for the density of states): 77 to 78 s each on 16 vCPUs (AMD EPYC).", "Of these, the runs added for the analysis of the shells (methods run: r²SCAN) used 21 vCPU-minutes.", "Of these, the runs added for the analysis of the Fermi level (methods run: r²SCAN) used 21 vCPU-minutes.", "A calculation may also rest on runs that weren't added for it."]}}